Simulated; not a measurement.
{"formula": "Pt5AgP", "space_group": "P4/mmm", "property": "Bader charges", "method": {"name": "r²SCAN, with Bader's analysis of the density", "program": "our DFT code", "known_error": "In our tests on over 100 crystals, our DFT code's and VASP's mean charges of an element differed by 0.01 e in the median, and by about 0.3 e at most, in perchlorates, where our DFT code's match a calculation with all the electrons."}, "notes": ["Sites are numbered by element in the order of the structure's list, and are given only where an element's atoms differ by 0.05 e or more.", "A Bader charge is not an oxidation state: in a salt it's usually smaller, and in an alloy it also counts how the atoms share the space.", "Our own script averages the atoms' charges, and gives any maximum of the density on a bond between two like atoms of a non-metal or metalloid to those atoms.", "Electrons between the atoms, as in an electride, count as an atom's unless the density has a maximum there.", "The values leave out spin–orbit coupling."], "structure": {"cell": {"a": 3.92, "c": 7.067}, "sites": [["Pt", "1a", 0, 0, 0], ["Pt", "4i", 0, 0.5, 0.2978], ["Ag", "1c", 0.5, 0.5, 0], ["P", "1b", 0, 0, 0.5]], "relaxed_in": "r²SCAN", "starting_structure": "a calculated one from the Materials Project"}, "values": {"mean_charges_e": {"Pt": -0.15, "Ag": 0.34, "P": 0.39}, "charges_of_unlike_sites_e": {"Pt1": -0.22, "Pt2": -0.13}, "mean_basin_volumes_Å3": {"Pt": 16.9, "Ag": 13.7, "P": 10.5}}, "ground_state": {"method": "r²SCAN", "program": "our DFT code", "energy_above_hull_meV_per_atom": 22, "magnetic_order": "none"}, "run_times": {"this_property": ["Our DFT code, r²SCAN single point with Bader charges (7 atoms, 810 k-points): 15 s on 4 vCPUs (AMD EPYC)."]}}